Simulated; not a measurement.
{"formula": "La2Pt4Zn3Ga", "space_group": "P-4m2", "property": "orbital make-up of the electronic states", "method": {"name": "r²SCAN, with Löwdin's projections of the states", "program": "our DFT code", "known_error": "In our tests on 61 crystals, our DFT code and VASP agreed within 0.05 eV on a centre and 1 point on a share nine times in ten, but another choice of orbitals often changes a share by 10 to 60% of itself, and typically moves a centre by 0.1 eV, or by 0.3 for an early metal's d and 0.7 for a metal's p."}, "notes": ["Our DFT code projects the states on free atoms' orbitals, made orthogonal by Löwdin's method, and our own script averages over energy, so counts and shares are approximate.", "A shell's centre is the mean energy of the middle 80% of its filled states, over all its element's atoms, and its marks are the means around their 10% and 90% points. Its count includes its share of the bonds, so a formally empty shell has one too.", "In our tests against measurement (in arXiv:1505.05245 and arXiv:2007.11150), r²SCAN put the d states of Zn and Cd 1.6 to 3.2 eV too high.", "Energies are from the Fermi level, and states are counted down to −12 eV, or −17 for La 5d, Zn 3d, Ga 4s and Ga 4p. A shell may have gaps between its marks, so its centre is a mean and needn't be a level. Weight in a distant band can pull a mark far out, and the centre too.", "Densities of states are of both spins, and are converged to about 5%, except beside narrow peaks and in dips. Those at the Fermi level are averaged over about 0.1 eV, so beside a steep edge they take in its tail.", "The rest of the states lies in shells that aren't named, such as most elements' outer s, or in no orbital, as between the atoms. Most metals' empty p shells aren't projected on, so their neighbours' counts and shares take in part of that weight.", "The d shell of La is wide enough to take in part of the neighbours' states, so its weight in the filled states and at the Fermi level can be too high.", "The f shell of La is empty in the free atom, so its count is mixed in from other states, and its weight in the filled states and at the Fermi level depends much on the projection.", "These states are calculated without spin–orbit coupling, which would split Pt 5d."], "values": {"filled_shells": {"La 5d": {"electrons_per_atom": 2.2, "centre_eV": -2.95, "lower_mark_eV": -6.6, "upper_mark_eV": -0.3}, "La 4f": {"electrons_per_atom": 0.2, "centre_eV": -2.22, "lower_mark_eV": -5.1, "upper_mark_eV": -0.2}, "Pt 5d": {"electrons_per_atom": 9.1, "centre_eV": -3.46, "lower_mark_eV": -5.4, "upper_mark_eV": -2.2}, "Zn 3d": {"electrons_per_atom": 9.9, "centre_eV": -7.42, "lower_mark_eV": -7.6, "upper_mark_eV": -6.6}, "Ga 4s": {"electrons_per_atom": 1.3, "centre_eV": -6.67, "lower_mark_eV": -8.9, "upper_mark_eV": -1.5}, "Ga 4p": {"electrons_per_atom": 2.3, "centre_eV": -3.41, "lower_mark_eV": -6.7, "upper_mark_eV": -0.4}}, "states_at_the_fermi_level_per_eV_per_atom": 0.46, "mean_states_per_eV_per_atom_in_ranges_from_the_fermi_level": {"−1.5 to 0 eV": 0.35, "−0.3 to 0 eV": 0.43, "0 to 0.3 eV": 0.6, "0 to 1.5 eV": 0.6}, "shares_at_the_fermi_level_percent": {"La 5d": 35, "Pt 5d": 16, "Ga 4p": 15, "La 4f": 5, "Ga 4s": 1, "Zn 3d": 1, "the rest": 27}, "states_at_the_fermi_level_per_eV_per_atom_of_its_element": {"La 5d": 0.8, "La 4f": 0.1, "Pt 5d": 0.19, "Zn 3d": 0.011, "Ga 4s": 0.069, "Ga 4p": 0.69}}, "structure": {"cell": {"a": 4.276, "c": 10.535}, "sites": [["La", "2g", 0, 0.5, 0.2446], ["Pt", "1a", 0, 0, 0], ["Pt", "1b", 0.5, 0.5, 0], ["Pt", "2g", 0, 0.5, 0.6325], ["Zn", "1c", 0.5, 0.5, 0.5], ["Zn", "2g", 0, 0.5, 0.8705], ["Ga", "1d", 0, 0, 0.5]], "relaxed_in": "r²SCAN", "starting_structure": "a calculated one from the Alexandria database"}, "ground_state": {"method": "r²SCAN", "program": "our DFT code", "energy_above_hull_meV_per_atom": 25, "magnetic_order": "none"}, "notes_on_the_results": {"notes": ["Within 1.5 eV of the Fermi level the density of states, per eV and atom and averaged over about 0.1 eV, is highest (0.76) at +0.40 eV. Within 1.5 eV of the Fermi level it is lowest (0.25) at −1.10 eV."]}, "run_times": {"this_property": ["Our DFT code, r²SCAN single point with density of states (10 atoms, 256 k-points, 1,575-point k-mesh for the density of states): 33 s on 16 vCPUs (AMD EPYC)."]}}